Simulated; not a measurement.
{"formula": "SrScPt2Zn2", "space_group": "P-3m1", "property": "electric field gradients and quadrupole couplings", "method": {"name": "r²SCAN", "program": "dft", "known_error": "These runs use's own PAW data, which differ from the ground state's."}, "notes": ["The gradients are for atoms at rest. Vzz is the tensor's principal value of largest size. A coupling is the size of eQVzz/h, for the isotope's tabulated quadrupole moment Q (Stone, IAEA, INDC(NDS)-0833, 2021).", "Spin–orbit coupling is left out, which can move the gradients at and beside Pt. In our tests it moved some heavy elements' by next to nothing, and Bi's in Bi₂Se₃ by over half.", "We haven't compared a gradient at Pt with measurement, so the known error doesn't cover it."], "caution": "Some of these results are doubtful; see the notes after them.", "structure": {"cell": {"a": 4.384, "c": 7.398}, "sites": [["Sr", "1a", 0, 0, 0], ["Sc", "1b", 0, 0, 0.5], ["Pt", "2d", "1/3", "2/3", 0.3135], ["Zn", "2d", "1/3", "2/3", 0.6935]], "relaxed_in": "r²SCAN", "starting_structure": "a calculated one from the Alexandria database"}, "values": {"sites": {"Sr": {"Vzz_1e21_V_per_m2": -5.89, "asymmetry": 0.0, "isotope": "87Sr", "quadrupole_coupling_size_MHz": 43.4, "highest_NQR_line_MHz": 7.24}, "Sc": {"Vzz_1e21_V_per_m2": 1.26, "asymmetry": 0.0, "isotope": "45Sc", "quadrupole_coupling_size_MHz": 6.69, "highest_NQR_line_MHz": 1.43}, "Pt": {"Vzz_1e21_V_per_m2": 13.5, "asymmetry": 0.0, "Vzz_axis": "along c (towards a neighbouring Zn)"}, "Zn": {"Vzz_1e21_V_per_m2": 6.35, "asymmetry": 0.0, "isotope": "67Zn", "quadrupole_coupling_size_MHz": 18.7, "highest_NQR_line_MHz": 5.62}}}, "ground_state": {"method": "r²SCAN", "program": "dft", "energy_above_hull_meV_per_atom": 30, "magnetic_order": "none"}, "notes_on_the_results": {"notes": ["By Löwdin's projections in the DFT code, Pt's d orbitals hold 9.26 electrons, and dxy + dx²−y² − (dxz + dyz)/2 − dz² is −0.05, with z along the axis of Vzz. These counts move charge from anions to cations, so they compare only between sites with like neighbours, and to about 0.03 electron. A positive imbalance makes Vzz more positive, but uneven p orbitals, which aren't counted, often outweigh it.", "The gradient at Pt is what is left of large parts that cancel.", "At Sr, Sc and Zn, a coarser mesh of k-points may change the gradient by up to a quarter, or by 0.04 × 10²¹ V/m² where it is small."]}, "run_times": {"this_property": ["r²SCAN single point with electric field gradients (6 atoms, 3,600 k-points): 48 s on 4 vCPUs (Intel Xeon).", "r²SCAN single point with electric field gradients on a coarser k-mesh as a check (6 atoms, 1,944 k-points): 64 s on 4 vCPUs (Intel Xeon).", "r²SCAN single point (6 atoms, 847 k-points): 17 s on 4 vCPUs (AMD EPYC).", "Together these used 8.6 vCPU-minutes."]}}